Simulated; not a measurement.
{"formula": "Sc3AuC", "space_group": "Imma", "property": "orbital make-up of the electronic states", "method": {"name": "r²SCAN, with Löwdin's projections of the states", "program": "our DFT code", "known_error": "In our tests on 61 crystals, our DFT code and VASP agreed within 0.05 eV on a centre and 1 point on a share nine times in ten, but another choice of orbitals often changes a share by 10 to 60% of itself, and typically moves a centre by 0.1 eV, or by 0.3 for an early metal's d and 0.7 for a metal's p."}, "notes": ["Our DFT code projects the states on free atoms' orbitals, made orthogonal by Löwdin's method, and our own script averages over energy, so counts and shares are approximate.", "A shell's centre is the mean energy of the middle 80% of its filled states, over all its element's atoms, and its marks are the means around their 10% and 90% points. Its count includes its share of the bonds, so a formally empty shell has one too.", "Energies are from the Fermi level, and states are counted down to −12 eV, or −17 for Sc 3d and C 2p. A shell may have gaps between its marks, so its centre is a mean and needn't be a level. Weight in a distant band can pull a mark far out, and the centre too.", "Densities of states are of both spins, and are converged to about 5%, except beside narrow peaks and in dips. Those at the Fermi level are averaged over about 0.1 eV, so beside a steep edge they take in its tail.", "The rest of the states lies in shells that aren't named, such as most elements' outer s, or in no orbital, as between the atoms. Most metals' empty p shells aren't projected on, so their neighbours' counts and shares take in part of that weight.", "The d shell of Sc is wide enough to take in part of the neighbours' states, so its weight in the filled states and at the Fermi level can be too high.", "These states are calculated without spin–orbit coupling, which would split Au 5d."], "structure": {"cell": {"a": 6.39, "b": 8.822, "c": 6.344}, "sites": [["Sc", "4e", 0, 0.25, 0.0771], ["Sc", "8g", 0.25, 0.5409, 0.25], ["Au", "4e", 0, 0.25, 0.5105], ["C", "4a", 0, 0, 0]], "relaxed_in": "r²SCAN", "starting_structure": "a calculated one from the Open Quantum Materials Database"}, "values": {"filled_shells": {"Sc 3d": {"electrons_per_atom": 1.8, "centre_eV": -1.92, "lower_mark_eV": null, "upper_mark_eV": -0.1}, "Au 5d": {"electrons_per_atom": 9.5, "centre_eV": -4.84, "lower_mark_eV": -5.1, "upper_mark_eV": -4.5}, "C 2p": {"electrons_per_atom": 3.6, "centre_eV": -2.27, "lower_mark_eV": -3.6, "upper_mark_eV": -1.2}}, "states_at_the_fermi_level_per_eV_per_atom": 0.78, "mean_states_per_eV_per_atom_in_ranges_from_the_fermi_level": {"−1.5 to 0 eV": 0.59, "−0.3 to 0 eV": 0.93, "0 to 0.3 eV": 0.73, "0 to 1.5 eV": 0.52}, "shares_at_the_fermi_level_percent": {"Sc 3d": 74, "C 2p": 3, "Au 5d": 2, "the rest": 21}, "states_at_the_fermi_level_per_eV_per_atom_of_its_element": {"Sc 3d": 0.97, "Au 5d": 0.066, "C 2p": 0.12}}, "ground_state": {"method": "r²SCAN", "program": "our DFT code", "energy_above_hull_meV_per_atom": 0, "magnetic_order": "none"}, "notes_on_the_results": {"notes": ["Part of Sc 3d lies far down, among the s bands, which pull its lower mark down to −6.0 eV, so that isn't given as a value.", "Within 1.5 eV of the Fermi level the density of states, per eV and atom and averaged over about 0.1 eV, is highest (1.05) at the upper end of that range. Within 1.5 eV of the Fermi level it is lowest (0.15) at +0.85 eV.", "The remaining notes are on the crystal's structure and ground state.", "The crystal's relaxation began in space group Pnma with 20 atoms in the primitive cell, and ended within 0.03 Å of the higher symmetry of space group Imma."]}, "run_times": {"this_property": ["Our DFT code, r²SCAN single point with density of states (10 atoms, 8×8×8 k-mesh, 15×15×15 k-mesh for the density of states): 49 s on 16 vCPUs (Intel Xeon)."]}}